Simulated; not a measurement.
{"formula": "Mg6InSn", "space_group": "P-6m2", "property": "relaxed structure and formation energy", "method": {"name": "r²SCAN", "program": "dft", "known_error": "On alloys and other crystals with few anions or none in our tests, it missed measured formation enthalpies by 0.05 eV per atom and volumes by 1.5% on average. Its competing phases and elements may have used any of our builds. Put on one zero, their energies agreed within 0.13 meV per atom in nine of ten, but about one magnetic run in fifty ended in another state."}, "notes": ["A learned potential took the relaxation's first steps, and DFT finished it. No distortion of lower symmetry was looked for, except any that an order of spins or orbitals brings, so the crystal may be unstable against one.", "The values with spin–orbit coupling rest on a further run, with no atom moved. All the others leave it out.", "The hull is built from a list of measured and predicted phases of these elements, in the same method. Most of those were relaxed by a learned potential and then loosely by DFT, which in a few left the potential's cell as it was.", "The states at the Fermi level are averaged over about 0.1 eV.", "A label such as Mg1 counts that element's sites, in the structure's order.", "The formation energy is relative to hcp Mg, tetragonal In and grey Sn.", "r²SCAN puts grey tin, the reference for Sn, about 0.1 eV per atom too far below white tin, the metal (against the real difference in Mehl et al., arXiv:2010.07168). So a metal's formation energy can be about 0.1 eV too high for each Sn atom, as our fit to measured intermetallics also finds, with a wide scatter. That changes its energy above the hull only where elemental Sn is a competing phase."], "structure": {"cell": {"a": 6.307, "c": 5.149}, "sites": [["Mg", "3j", 0.501, 0.499, 0], ["Mg", "3k", 0.8333, 0.1667, 0.5], ["In", "1a", 0, 0, 0], ["Sn", "1d", "1/3", "2/3", 0.5]], "relaxed_in": "r²SCAN", "before_relaxation": {"source": "a calculated one, made by putting other elements into a structure from the Materials Project or the Crystallography Open Database and relaxing it with the learned potential PET-OMat", "space_group": "P-6m2", "cell": {"a": 6.358, "c": 5.184}, "sites": [["Mg", "3j", 0.501, 0.499, 0], ["Mg", "3k", 0.8338, 0.1662, 0.5], ["In", "1a", 0, 0, 0], ["Sn", "1d", "1/3", "2/3", 0.5]]}}, "values": {"formation_energy_eV_per_atom": -0.111, "energy_above_hull_meV_per_atom": 42, "cohesive_energy_eV_per_atom": 2.1, "band_gap_eV": 0.0, "states_at_fermi_level_per_eV_per_atom": 0.34, "unenhanced_sommerfeld_coefficient_mJ_per_K2_per_mol_of_atoms": 0.8, "density_g_per_cm3": 3.55, "volume_Å3_per_atom": 22.17, "magnetic_order": "none", "formation_energy_with_spin_orbit_eV_per_atom": -0.112, "band_gap_with_spin_orbit_eV": 0.0, "states_at_fermi_level_with_spin_orbit_per_eV_per_atom": 0.34, "dimensions_of_bonding": 3, "is_polar": false, "nearest_neighbours_Å": {"Mg–Mg": 3.14, "Mg–In": 3.15, "Mg–Sn": 3.15}, "neighbours": {"Mg1": "8 Mg (2 at 3.14, 4 at 3.15 and 2 at 3.17 Å), 2 In at 3.15 Å and 2 Sn at 3.16 Å [anticuboctahedron]", "Mg2": "8 Mg at 3.15 Å, 2 In at 3.15 Å and 2 Sn at 3.15 Å [anticuboctahedron]", "In": "12 Mg at 3.15 Å [anticuboctahedron]", "Sn": "12 Mg (6 at 3.15 and 6 at 3.16 Å) [anticuboctahedron]"}, "lowest_mixture_of_other_formulas": [{"formula": "Mg3In", "space_group": "Pm-3m", "share_of_atoms": 0.5, "formation_energy_eV_per_atom": -0.111, "structure_is_from": "the Materials Project"}, {"formula": "Mg2Sn", "space_group": "Fm-3m", "share_of_atoms": 0.375, "formation_energy_eV_per_atom": -0.26, "structure_is_from": "the Materials Project"}, {"formula": "Mg", "share_of_atoms": 0.125}], "energy_above_that_mixture_meV_per_atom": 42}, "notes_on_the_results": {"notes": ["Another structure of this formula, one from Alexandria in space group P4/mmm, lies 11 meV per atom below the crystal. That structure has a formation energy of −0.122 eV per atom and 22.1 Å³ per atom, and is listed with 8 atoms in its primitive cell. On its own mesh of k-points, that structure's gap is zero in r²SCAN.", "No moments survive from a start with parallel spins."]}, "run_times": {"relaxation_and_ground_state": ["The learned potential PET-MAD, first guess at the structure, which DFT may not use (8 atoms): 15 s on 4 vCPUs (Intel Xeon).", "r²SCAN single point, 4 runs (8 atoms): from 7 s (80 k-points, spin-polarised) to 32 s (640 k-points) on 4 vCPUs, summing to 58 s.", "r²SCAN relaxation, 2 runs (8 atoms, 5 steps): 14 s (288 k-points) and 22 s (640 k-points) on 4 vCPUs (Intel Xeon 6975P-C).", "r²SCAN single point with band energies (8 atoms, 392 k-points, bands at 136 k-points): 21 s on 4 vCPUs (Intel Xeon 6975P-C).", "r²SCAN single point with density of states (8 atoms, 150 k-points, 1,200-point k-mesh for the density of states): 18 s on 4 vCPUs (Intel Xeon 6975P-C).", "r²SCAN+SOC single point with density of states (8 atoms, 150 k-points, 1,200-point k-mesh for the density of states): 3.0 min on 4 vCPUs (AMD EPYC 7R43).", "Together these used 22 vCPU-minutes."]}}